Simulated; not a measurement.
{"formula": "Y2ScN3", "space_group": "P-3m1", "property": "point defect", "of": {"defect": "Mg on Y's site"}, "method": {"name": "HSE06 supercell at one k-point, with the atoms held where r²SCAN left them after a search in PBEsol, and corrected for its size", "program": "VASP 6.6.1, with our DFT code for the band gap and the permittivities, and pydefect 0.10.1 for the correction", "known_error": "Only two deep acceptors' levels were checked, which were 0.06 and 0.13 eV deeper than measured."}, "notes": ["Charges from +1 to −1 were calculated, in a supercell of 54 atoms whose images lie 10.1 Å apart. There, at one mean-value k-point, away from Γ, VASP relaxed nine defect structures with PBEsol, and then, with r²SCAN, the best at each charge that the defect held. A relaxation stops, often at its first step in the second functional, once it is predicted to gain under 4 meV more in the first or 8 meV in the second, and that gain is counted. One that runs out of steps may have up to 50 meV left. The size correction (after Kumagai and Oba) uses a static permittivity of 67 to 70 by axis.", "Only the nearest neighbours are listed, so longer bonds may be left out.", "A shallow level's depth isn't the hybrid's own, since the model takes its mass and permittivity from the study in r²SCAN."], "caution": "Some of these results are doubtful; see the notes after them.", "structure": {"cell": {"a": 3.373, "c": 8.256}, "sites": [["Y", "2d", "1/3", "2/3", 0.3266], ["Sc", "1a", 0, 0, 0], ["N", "1b", 0, 0, 0.5], ["N", "2d", "1/3", "2/3", 0.8458]], "relaxed_in": "r²SCAN", "starting_structure": "a calculated one from the Open Quantum Materials Database"}, "values": {"host_band_gap_eV": 0.99, "stable_charges": [0, -1], "transition_levels": [{"charges": "0/-1", "above_valence_band_eV": 0.0, "below_conduction_band_eV": 0.99, "kind": "shallow acceptor"}]}, "ground_state": {"method": "r²SCAN", "program": "our DFT code", "energy_above_hull_meV_per_atom": 51, "magnetic_order": "none"}, "notes_on_the_results": {"notes": ["VASP then ran HSE06 on two of the defect's structures and on the perfect cell, with the atoms held. Those are the states that were stable in r²SCAN or might become so, and the hybrid hasn't tested any other charge. The valence-band top is the perfect cell's highest level, moved by r²SCAN's step from its k-point to the true top, and the gap of 1.0 eV is HSE06's by our DFT code.", "As the Fermi level rises through the gap, the defect's charge goes from 0 to −1. (0/−1) is shallow: no deeper state of its hole was found, and a hydrogen-like model with a calculated band mass of 0.46 free-electron masses binds it by under 0.01 eV. No positive state was found to be stable in the gap.", "Counting from the valence-band top, the study from r²SCAN's energies, in the same gap, has (0/−1) shallow, under 0.01 eV from the valence-band top by a hydrogen-like model.", "At a charge of −1, it has 6 N at 2.43 Å, where Y had 6 N at 2.41 Å.", "In HSE06 some of the charge is in a band at a charge of 0, so that state is left out.", "These further numbers aren't settled. A state at a charge of 0 isn't counted, since some of the charge is in a band. If it is counted, then by HSE06's own states, at 0 and −1, (0/−1) lies 0.11 eV inside the valence band. The energy of so spread a hole depends on the cell. At its one k-point, the perfect crystal's highest filled level lies 0.38 eV below the valence-band top, and the hole gains up to 0.18 eV by exchange with itself.", "The remaining notes are on the crystal's structure and ground state.", "In r²SCAN, a gap as narrow as this crystal's is often half the real one, or less."]}, "run_times": {"this_property": ["Our DFT code, r²SCAN single point (6 atoms, 144 k-points): 4 s on 4 vCPUs (Intel Xeon 6975P-C).", "Our DFT code, HSE06 single point with band energies (6 atoms, 243 k-points, bands at 1 k-point): 21 s on 16 vCPUs (AMD EPYC).", "Our DFT code, r²SCAN single point with band energies (6 atoms, 243 k-points, bands at 4 k-points): 7 s on 4 vCPUs (Intel Xeon Platinum 8488C).", "Our DFT code, r²SCAN DFPT Γ-point phonons, permittivity and Born charges with their ground state (6 atoms, 243 k-points, 1,125-point k-mesh for the density and further k-points of its own for the field's response): 87 s on 4 vCPUs (AMD EPYC 9R45).", "pydefect, finite-size charge corrections, 10 runs: 1 to 3 s each on 4 vCPUs (AMD EPYC), summing to 20 s.", "Its runs, timed or not, include those on the perfect crystal, and the semilocal search for the defect's structures."]}}